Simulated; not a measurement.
{"reaction": "[Ge(H₂O)₄]²⁺ + C₂H₃O₂⁻ ⇌ [Ge(C₂H₄O₂)(OH)(H₂O)]⁺ + 2 H₂O", "what": "Binding of C₂H₃O₂⁻, to give Ge(II) with 1 × acetate, at a net charge of +1", "ligand": {"name": "acetate", "as_a_neutral_molecule": "C₂H₄O₂", "SMILES_without_its_movable_protons,_and_with_its_donors_numbered": "[O-:1]C(C)=[O:2]"}, "about": "An equilibrium in water at 25 °C and infinite dilution, of the sort that decides what wet etches, cleans and polishes dissolve and keep in solution. A complex here has one central atom, and is given in its lowest form found, with whatever number of bound waters that has. Ions and ligands are crossed to fill series, so many of these species would really precipitate, polymerise or react further, or form too slowly to be seen, and none of that is considered.", "series": ["Binding of C₂H₃O₂⁻, to give M(II) with 1 × acetate, at a net charge of +1", "Binding of L, with a charge of −1, to give Ge(II) with 1 × L, at a net charge of +1", "Binding of C₂H₃O₂⁻, to give Ge(II) with n × acetate, at a net charge of +2 − n"], "method": {"solvent": "There are two models of the water, both inside a continuum. The fuller one gives each solute 12 explicit outer waters, beyond any that are bound to its centre. The other has no outer waters. The continuum has no hydrogen bonds, and hydrates small or highly charged ions too weakly, so without outer waters a reaction that neutralises charge is often too favourable by many powers of ten.", "structures": "The learned potential OrbMol-v2, with a cheap continuum and corrections from DFT, searched the number of bound waters, the donors, the protons' places, the shape and the conformation. The lowest forms were then relaxed in B3LYP-D4 by PySCF, in C-PCM water with SMD's radii, with def2-SVP on H to F, def2-TZVP on heavier atoms (less the main groups' f functions), and diffuse functions on N, chalcogens and halogens. They were ranked by their free energy in ωB97M-V, the main method, less 8 kJ/mol for each bound water, which is our estimate of its gain from outer waters. The lowest was given outer waters, as were any close second and any likely form with one or two more bound waters, which may last only among outer ones. The lowest of those was then taken, by that method and the potential's vibrations, or by DFT's own where those were in doubt. It's used in every method. The model with no outer waters uses the form from which that cluster was begun, which needn't be its own lowest. Except under its clusters, a species is described below as it is with no outer waters.", "outer_waters": "The learned potential searched about 250 arrangements of the outer waters on that form, and B3LYP-D4 relaxed the whole of the likeliest cluster in which the solute keeps its protons and ligands. Its vibrations are from one-sided differences of DFT's forces, less the potential's estimate of their anharmonic error. A solute X has the chemical potential of X(H₂O)₁₂, less that of (H₂O)₁₂ at a twelfth of the liquid's concentration. One minimum so stands for the liquid's many arrangements. Bound waters may come off as it relaxes, which leaves more than 12 outer ones, and those further ones are subtracted at water's own chemical potential. The solute's conformation isn't searched again among the waters, so it may keep an inner hydrogen bond that they would really open. A free ligand, or an ion with only water's ligands, usually has the mean of two or three independent searches. Any CCSD(T) value with outer waters is ωB97M-V's, plus what CCSD(T) changes in the reaction without them, in which each proton is for this counted as H₃O⁺ less H₂O. There is none if a species has another form among the waters.", "free_energies": "All methods share the terms for nuclear motion: a rigid rotor with B3LYP-D4's unscaled harmonic vibrations, from differences of its forces, with Grimme's free-rotor entropy for modes under about 100 cm⁻¹. Small imaginary wavenumbers, which waters' nearly free turns often give, count as real. The terms include the spin's multiplicity and the symmetry number, which for a complex and its clusters is that of its donors on the nearest ideal polyhedron, halved if it's chiral and its ligand isn't. A linear complex has the whole molecule's, if that is larger. Other forms, conformers and orbital degeneracy aren't counted. Solutes are at 1 mol/L, and water is the pure liquid.", "energies": "Final energies are single points by PySCF, in the def2-TZVPD basis with density fitting, in SMD's continuum of water at 25 °C, with SMD18's radii for Br and I and at least 2 Å for each metal. Elements past Kr have def2's scalar-relativistic core potentials, and there is no other relativity, no spin–orbit coupling and no counterpoise correction. The second continuum is C-PCM, with 1.2 times the van der Waals radii (1.32 Å for H, and at least 2.4 Å for metals) and no surface tensions. The values in a vacuum are on the same structures. There most ions with two or more negative charges don't bind their last electrons, which only the basis holds in. CCSD(T) is a composite estimate of its basis limit in a vacuum, with ωB97M-V's solvation energy added: Hartree–Fock in quadruple zeta, MP2's correlation extrapolated from triple and quadruple zeta (both by PySCF), and Psi4's DLPNO-CCSD(T) less its local MP2 in triple zeta, with its normal cut-offs, but for a tight one on pairs and looser ones on triples. The bases are jun-cc-pV(n+d)Z for H, B to F and Al to Cl, cc-pwCVnZ for the d block, and aug-cc-pwCVnZ less its highest diffuse shell for the heavier p block, with core potentials from Cu on. The d block's outer cores and the heavier p block's d shells are correlated, and other cores are frozen. On 14 small reactions of ours, the local approximation was 0.014 eV (0.6% of their mean size) from canonical CCSD(T) on average, and at most 0.04 eV (3%), and bound every complex a little too weakly.", "water": "With outer waters, a water molecule's chemical potential is the step from (H₂O)₁₂ to (H₂O)₁₃, by the means of about 16 searches of each. Without them, it's that of one molecule in the continuum, at 55.34 mol/L.", "properties": "Charges, spins and Wiberg's bond orders are of ωB97M-V's orbitals in SMD, in intrinsic atomic orbitals that are built on the free atoms' Hartree–Fock orbitals. The frontier levels are that calculation's too, where the lowest empty one is often a diffuse state, and the dipole is about the centre of mass.", "tests": "Of 464 species that were searched again with twice the starts, 13 came out over 14 kJ/mol lower with outer waters, which is 2.5 powers of ten in a constant, and 13 as much higher. The largest fall was 25 kJ/mol. Of 925 searches of outer waters on ions that had several, 1 ended over 25 kJ/mol above their middle one, or the lower of two. Such a stray is left out, but wouldn't be noticed in a complex with a ligand, which nearly always has only one. In 189 reactions with no outer waters, ωB97M-V/def2-QZVPPD was 2.9 kJ/mol from the main method on average (4.2% of their free energies' mean size). In 189 reactions with no outer waters, ωB97M-V by Psi4 was 0.9 kJ/mol from the main method on average (1.3% of their free energies' mean size).", "runs": "The runs below include those on rival forms, whose warnings needn't apply to the forms that are used."}, "results": [{"model": "with 12 outer waters", "equation": "[Ge(H₂O)₄]²⁺ + C₂H₃O₂⁻ ⇌ [Ge(C₂H₄O₂)(OH)(H₂O)]⁺ + 2 H₂O", "known_error": "Against 553 binding constants that were measured, or follow from measured constants, ωB97M-V's values with 12 outer waters were 2.5 powers of ten off on average (50% of their mean size), with a mean error of +1.8. The other methods' average misses were: PBE0-D3(BJ) 3.3, r²SCAN-D4 2.9, CCSD(T) 2.5 (on 131). Between like-charged cases that differ only in the ion or the ligand, the 2741 changes were off by 67% of their measured mean size, and 92% of the 1754 of a power of ten or more had the right sign. Within one oxidation state, the 2708 changes were off by 67% of their measured mean size, and 92% of the 1736 of a power of ten or more had the right sign. The check of ωB97M-V, whose marks were 2 powers of ten, 50% and 85%, was missed. For the 270 with a ligand that we class, like this one, as binding by one donor, the mean error was +0.3, with a standard deviation of 1.9. For the 137 with this case's charges, the mean error was +1.3, with a standard deviation of 2.0. For the 17 with this ligand, the mean error was +0.6, with a standard deviation of 1.3. Too few have this ion to give an error for those.", "scatter": "Independent searches of one solute's outer waters scatter by about 6 kJ/mol, which here is a standard deviation of about 1.4 in the value.", "log₁₀ K of binding": {"ωB97M-V": 4.5, "PBE0-D3(BJ)": 5.5, "r²SCAN-D4": 5.0}, "agreement": "The 3 methods agree in sign, and span 1.0, or 22% of ωB97M-V's value. They share the structures and the model of the water, whose errors aren't in that spread."}, {"model": "with no outer waters", "equation": "[Ge(H₂O)₄]²⁺ + C₂H₃O₂⁻ ⇌ [Ge(C₂H₄O₂)(OH)(H₂O)]⁺ + 2 H₂O", "known_error": "Against 553 binding constants that were measured, or follow from measured constants, ωB97M-V's values with no outer waters were 9.3 powers of ten off on average (185% of their mean size), with a mean error of +9.3. The other methods' average misses were: PBE0-D3(BJ) 10.0, r²SCAN-D4 10.1, LC-ωPBE-D3(BJ) 10.4, CCSD(T) 9.1 (on 188). Between like-charged cases that differ only in the ion or the ligand, the 2741 changes were off by 121% of their measured mean size, and 93% of the 1754 of a power of ten or more had the right sign. Within one oxidation state, the 2708 changes were off by 120% of their measured mean size, and 93% of the 1736 of a power of ten or more had the right sign. The check of ωB97M-V, whose marks were 2 powers of ten, 50% and 85%, was missed. For the 270 with a ligand that we class, like this one, as binding by one donor, the mean error was +6.9, with a standard deviation of 5.1. For the 137 with this case's charges, the mean error was +7.7, with a standard deviation of 4.2. For the 17 with this ligand, the mean error was +5.8, with a standard deviation of 2.4. Too few have this ion to give an error for those.", "log₁₀ K of binding": {"ωB97M-V": 17.1, "PBE0-D3(BJ)": 17.9, "r²SCAN-D4": 18.2, "LC-ωPBE-D3(BJ)": 18.5, "CCSD(T)": 18.7}, "agreement": "The 5 methods agree in sign, and span 1.6, or 9% of ωB97M-V's value. They share the structures and the model of the water, whose errors aren't in that spread.", "in_another_continuum": {"ωB97M-V in C-PCM": 25.3}}], "free_energy's_parts_kJ_per_mol": {"ωB97M-V energy in a vacuum": -1038.0, "ωB97M-V SMD solvation": 952.0, "B3LYP-D4 nuclear motion, with spin and symmetry": -11.4, "total with no outer waters": -97.5, "ωB97M-V change to the model with outer waters": 71.9, "total with 12 outer waters": -25.6}, "species": [{"species": "[Ge(H₂O)₄]²⁺", "spin": "singlet", "coordination_number": 4, "shape": "distorted seesaw", "bonds_to_the_centre": [{"donor": "H₂O", "B3LYP-D4_lengths_Å": [2.044, 2.076, 2.271, 2.273], "ωB97M-V_bond_orders": [0.49, 0.47, 0.32, 0.33]}], "ωB97M-V_charges_e": {"Ge": 1.07, "H₂O, on average": 0.23}, "most_positive_proton": {"on": "O", "ωB97M-V_charge_e": 0.459, "B3LYP-D4_bond_length_Å": 0.976}, "ωB97M-V_levels_eV": {"highest filled": -10.765, "lowest empty": 0.534}, "ωB97M-V_dipole_D": 6.5, "ωB97M-V_SMD_solvation_energy_kJ_per_mol": -983.4, "CCSD_T1_diagnostic": 0.0112, "B3LYP-D4_zero_point_energy_kJ_per_mol": 257.7, "symmetry_number": 2, "searched": {"relaxations by the learned potential": 264, "constitutions ranked by DFT": 8, "forms that DFT began to relax": 6}, "other_forms": [{"form": "[Ge(H₂O)₅]²⁺", "spin": "singlet", "shape": "square pyramidal", "donors": {"H₂O": 5}, "free_energy_above_it_with_no_outer_waters_kJ_per_mol": {"ωB97M-V": 10.6, "PBE0-D3(BJ)": 9.4, "r²SCAN-D4": 7.6, "LC-ωPBE-D3(BJ)": 15.4}}, {"form": "[Ge(H₂O)₃]²⁺", "spin": "singlet", "shape": "trigonal pyramidal", "donors": {"H₂O": 3}, "free_energy_above_it_with_no_outer_waters_kJ_per_mol": {"ωB97M-V": 7.1, "PBE0-D3(BJ)": 8.3, "r²SCAN-D4": 10.9, "LC-ωPBE-D3(BJ)": 2.9}}], "its_clusters_with_outer_waters": [{"hydrogen_bonds_given_to_the_outer_waters": 8, "hydrogen_bonds_taken_from_them": 2, "ωB97M-V_charge_on_them_e": 0.69, "B3LYP-D4_bonds_to_the_centre_Å": {"H₂O": [2.003, 2.029, 2.2, 2.402]}, "ωB97M-V_chemical_potential_less_that_with_no_outer_waters_kJ_per_mol": -45.5}, {"its_form_in_this_cluster": {"form": "[Ge(H₂O)₃]²⁺", "spin": "singlet", "shape": "trigonal pyramidal", "donors": {"H₂O": 3}}, "hydrogen_bonds_given_to_the_outer_waters": 6, "hydrogen_bonds_taken_from_them": 0, "ωB97M-V_charge_on_them_e": 0.71, "B3LYP-D4_bonds_to_the_centre_Å": {"H₂O": [1.958, 1.982, 1.991]}, "ωB97M-V_chemical_potential_less_that_with_no_outer_waters_kJ_per_mol": -56.8}]}, {"species": "C₂H₃O₂⁻", "spin": "singlet", "ωB97M-V_most_negative_donor's_charge_e": -0.8, "ωB97M-V_levels_eV": {"highest filled": -9.431, "lowest empty": 1.207}, "ωB97M-V_dipole_D": 5.56, "ωB97M-V_SMD_solvation_energy_kJ_per_mol": -301.2, "CCSD_T1_diagnostic": 0.0168, "B3LYP-D4_zero_point_energy_kJ_per_mol": 126.5, "symmetry_number": 1, "searched": {"relaxations by the learned potential": 132, "constitutions ranked by DFT": 1, "forms that DFT began to relax": 1}, "its_clusters_with_outer_waters": [{"hydrogen_bonds_given_to_the_outer_waters": 0, "hydrogen_bonds_taken_from_them": 5, "ωB97M-V_charge_on_them_e": -0.38, "ωB97M-V_chemical_potential_less_that_with_no_outer_waters_kJ_per_mol": -10.3}, {"hydrogen_bonds_given_to_the_outer_waters": 0, "hydrogen_bonds_taken_from_them": 6, "ωB97M-V_charge_on_them_e": -0.39, "ωB97M-V_chemical_potential_less_that_with_no_outer_waters_kJ_per_mol": -15.6}, {"hydrogen_bonds_given_to_the_outer_waters": 0, "hydrogen_bonds_taken_from_them": 5, "ωB97M-V_charge_on_them_e": -0.39, "ωB97M-V_chemical_potential_less_that_with_no_outer_waters_kJ_per_mol": -14.6}]}, {"species": "[Ge(C₂H₄O₂)(OH)(H₂O)]⁺", "spin": "singlet", "coordination_number": 3, "shape": "distorted trigonal pyramidal", "bonds_to_the_centre": [{"donor": "carboxyl O of C₂H₄O₂", "B3LYP-D4_lengths_Å": [2.058], "ωB97M-V_bond_orders": [0.47]}, {"donor": "OH", "B3LYP-D4_lengths_Å": [1.874], "ωB97M-V_bond_orders": [0.74]}, {"donor": "H₂O", "B3LYP-D4_lengths_Å": [2.101], "ωB97M-V_bond_orders": [0.44]}], "ωB97M-V_charges_e": {"Ge": 1.0, "C₂H₄O₂": 0.16, "OH": -0.4, "H₂O": 0.25}, "the_ligands'_movable_protons_are_on": {"carboxyl O": 1}, "most_positive_proton": {"on": "O", "ωB97M-V_charge_e": 0.453, "B3LYP-D4_bond_length_Å": 0.975}, "ωB97M-V_levels_eV": {"highest filled": -10.196, "lowest empty": 0.633}, "ωB97M-V_dipole_D": 3.88, "ωB97M-V_SMD_solvation_energy_kJ_per_mol": -271.1, "CCSD_T1_diagnostic": 0.0144, "B3LYP-D4_zero_point_energy_kJ_per_mol": 261.7, "symmetry_number": 0.5, "searched": {"relaxations by the learned potential": 176, "constitutions ranked by DFT": 17, "forms that DFT began to relax": 9}, "other_forms": [{"form": "[Ge(C₂H₄O₂)(OH)(H₂O)₂]⁺", "spin": "singlet", "shape": "seesaw", "donors": {"carboxyl O of C₂H₄O₂": 1, "OH": 1, "H₂O": 2}, "the_ligands'_movable_protons_are_on": {"carboxyl O": 1}, "free_energy_above_it_with_no_outer_waters_kJ_per_mol": {"ωB97M-V": 12.2, "PBE0-D3(BJ)": 13.1, "r²SCAN-D4": 12.0, "LC-ωPBE-D3(BJ)": 16.3}}, {"form": "[Ge(C₂H₃O₂)(H₂O)₂]⁺", "spin": "singlet", "shape": "trigonal pyramidal", "donors": {"carboxyl O of C₂H₃O₂": 1, "H₂O": 2}, "free_energy_above_it_with_no_outer_waters_kJ_per_mol": {"ωB97M-V": 10.6, "PBE0-D3(BJ)": 11.4, "r²SCAN-D4": 13.4, "LC-ωPBE-D3(BJ)": 11.1}}], "B3LYP-D4_harmonic_wavenumbers_cm⁻¹": "9i 49 80 86 178 197 206 230 271 291 342 462 503 533 598 652 689 841 942 1022 1043 1054 1347 1378 1395 1432 1495 1573 1618 2630 3048 3139 3187 3692 3770 3771", "B3LYP-D4_atoms_Å": "Ge 0.000 0.000 0.000; O -1.629 -0.035 1.256; C -1.788 -0.557 2.393; C -3.125 -0.539 3.046; O -0.825 -1.146 3.024; H -3.029 -0.626 4.135; H -3.673 0.369 2.761; H -3.686 -1.412 2.670; O 1.012 -0.887 1.304; O 0.486 1.787 0.993; H 1.502 -1.651 0.954; H 1.245 1.722 1.603; H 0.026 -1.145 2.445; H 0.656 2.554 0.415", "its_clusters_with_outer_waters": [{"hydrogen_bonds_given_to_the_outer_waters": 3, "hydrogen_bonds_taken_from_them": 2, "ωB97M-V_charge_on_them_e": 0.29, "B3LYP-D4_bonds_to_the_centre_Å": {"carboxyl O of C₂H₄O₂": [2.103], "OH": [1.881], "H₂O": [1.989]}, "ωB97M-V_chemical_potential_less_that_with_no_outer_waters_kJ_per_mol": -10.8}], "the_first_cluster's_B3LYP-D4_atoms_Å": "Ge 0.000 0.000 0.000; O -1.529 0.357 1.398; C -1.658 -0.085 2.580; C -2.778 0.401 3.436; O -0.835 -0.932 3.082; H -2.491 1.392 3.823; H -3.687 0.527 2.833; H -2.949 -0.279 4.278; O 0.709 -1.252 1.212; O 1.020 1.509 0.799; H 1.695 -1.253 1.373; H 0.850 1.748 1.816; H -0.068 -1.155 2.352; H 0.984 2.373 0.271; O 3.142 3.414 3.225; H 2.903 4.150 2.616; H 3.522 2.731 2.632; O 1.028 3.785 -0.480; H 0.119 4.211 -0.456; H 1.294 3.748 -1.411; O 3.365 -1.340 1.680; H 3.653 -0.398 1.625; H 3.541 -1.608 2.595; O -2.741 2.891 1.024; H -3.715 2.799 1.150; H -2.381 1.982 1.031; O -0.298 6.156 2.118; H 0.660 6.016 1.942; H -0.404 7.087 2.423; O -1.362 3.868 3.247; H -1.916 3.545 2.500; H -0.997 4.726 2.925; O -0.730 8.749 2.985; H -0.191 9.001 3.752; H -0.528 9.422 2.316; O -1.337 4.944 -0.154; H -1.898 4.221 0.212; H -1.070 5.474 0.634; O 0.710 2.129 3.206; H -0.038 2.785 3.259; H 1.542 2.644 3.354; O 2.269 5.345 1.420; H 2.907 5.975 1.052; H 1.943 4.814 0.653; O -5.462 2.704 1.418; H -5.664 2.358 2.302; H -5.899 2.085 0.811; O 3.792 1.363 1.358; H 4.385 1.606 0.630; H 2.885 1.431 0.989"}], "run_times": ["a search by a learned potential (OrbMol-v2, with a cheap continuum), with single points by B3LYP-D4 in C-PCM water in PySCF, 3 runs (3 to 16 atoms): 18 to 63 s each on 8 vCPUs (AMD EPYC, Intel Xeon).", "relaxation of the likeliest forms by B3LYP-D4 in C-PCM water, in PySCF, 2 runs (16 to 17 atoms): 370 to 788 s each on 8 vCPUs (AMD EPYC).", "a search by a learned potential (OrbMol-v2, with a cheap continuum), with single points and forces by B3LYP-D4 in C-PCM water in PySCF, 2 runs (16 to 20 atoms): 80 to 258 s each on 8 vCPUs (AMD EPYC, Intel Xeon).", "relaxation of the likeliest forms by B3LYP-D4 in C-PCM water, in PySCF, 2 runs (3 to 7 atoms): 17 to 29 s each on 4 vCPUs (AMD EPYC).", "vibrations by B3LYP-D4 in C-PCM water, in PySCF, 4 runs (3 to 13 atoms): 5 to 278 s each on 4 vCPUs (AMD EPYC, Intel Xeon).", "def2-TZVPD single points in PySCF, in four functionals in SMD water, and in ωB97M-V also in C-PCM and a vacuum, 10 runs (3 to 17 atoms): 11 to 405 s each on 4 vCPUs (AMD EPYC).", "vibrations by B3LYP-D4 in C-PCM water, in PySCF, 4 runs (14 to 17 atoms): 131 to 246 s each on 16 vCPUs (AMD EPYC, Intel Xeon).", "a search of outer waters by a learned potential (OrbMol-v2, with a cheap continuum), 9 runs (43 to 53 atoms): 577 to 1,181 s each on 32 vCPUs (AMD EPYC).", "relaxation with outer waters by B3LYP-D4 in C-PCM water, in PySCF, 9 runs (43 to 53 atoms): 378 to 1,188 s each on 16 vCPUs (AMD EPYC, Intel Xeon).", "def2-TZVPD single points in PySCF, in three functionals in SMD water, 5 runs (49 to 52 atoms): 851 to 1,149 s each on 16 vCPUs (AMD EPYC, Intel Xeon).", "vibrations with outer waters by B3LYP-D4 in C-PCM water, in PySCF, 9 runs (43 to 50 atoms): 926 to 2,584 s each on 32 vCPUs (AMD EPYC, Intel Xeon).", "def2-TZVPD single points in PySCF, in three functionals in SMD water, 3 runs (43 atoms): 897 to 1,159 s each on 8 vCPUs (AMD EPYC)."]}